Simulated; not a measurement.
{"property": "binding of a point defect to a dislocation", "host": "GaSb", "host_structure": "zinc-blende", "dislocation": "30° Shockley partial", "burgers_vector": "1/6⟨112⟩, 2.50 Å long", "line": "⟨110⟩", "glide_plane": "{111}", "core": "Ga core", "form": "glide set, with its core atoms paired along the line", "defect": "Sb in place of Ga", "series": ["Substitutes for Ga, and its vacancy, at the 30° Shockley partial (Ga core) in GaSb, by defect", "Sb in place of Ga at the dislocations of GaSb, by dislocation"], "definition": "The defect's energy in the perfect crystal less that at its best place found at the core, each over the same cell without it, so that a positive value means attraction. The defect is defined by the atoms added and removed, and may take any shape. The main value has the Fermi level at the middle of each method's own gap, and on each side the charge that HSE06 makes stable there, among those found. The cores' own bands keep their filling.", "cell": "A periodic cell of 576 atoms, 17.3 Å long along the line, has two straight dislocations of opposite sign, joined by a ribbon of intrinsic stacking fault. Each lies 21 Å from the nearest other, and the cell was strained to cancel its mean stress, except along the line. The two cores are chemically unlike, and can carry opposite charges, which shifts each one's electrostatic potential. One dislocation takes the defect.", "method": "Plane-wave PAW DFT in our DFT code, at 0 K, with no vibrations or spin–orbit coupling. Every run has a cutoff of 330 eV (the middle of its fade, and below the program's default for many elements), with our DFT code's larger frozen core for Sb, and Gaussian smearing of 0.01 eV. r²SCAN relaxed the structures, at its own lattice. The values in HSE06 and a dielectric-dependent r²SCAN hybrid (6.4% exact exchange, which is 1/ε∞ in r²SCAN) are single points on those. Each supercell's energy follows our DFT code's search for lower electronic states, magnetic ones included. The reference is a perfect supercell of 576 atoms with the same length along the line. Forces are under 0.02 eV/Å, at the k-point (¼, ¼, ¼). Charged cells have Kumagai and Oba's correction, with r²SCAN's static permittivity (a mean of 16.8), and the two cells are aligned by the potential at the atoms farthest from the cores. A charge counts only where our own test finds its carriers bound to the defect, and not spread through the cell or along a core. A carrier that only a hybrid's own relaxation would trap is missed.", "search": "At the core the learned potential PET-MAD made 62 relaxations, from unlike sites and from random leaps. At each charge of the main search another learned potential relaxed 42 starts. DFT relaxed 22 structures: the lowest of those and some sites picked for their strain or bonding, and at other charges its own lowest and some with a bond opened. The perfect crystal was searched likewise, with 13 in DFT.", "known_errors": "This kind of calculation missed its small check against measurements. In Si, r²SCAN binds neutral O 44% and neutral B 90% more strongly than measured, and neutral Au 53% more weakly, though measurements average over sites. A weaker check of sites, mostly against images of nitride alloys, passed with 9 of 10: in eight cases in GaN, AlN and diamond (four from one experiment) r²SCAN puts the solute on the observed side of the core, as its size alone would, and in GaN it picks the dislocation that gathers more Al, but not the one that gathers more Mg. Binding energies in other hosts, and the charge levels, are unchecked. In 15 repeats, a cell with 1.8 times the atoms changed r²SCAN's binding by 0.025 eV (3%) on average, and by up to 0.08 eV (20%) for a charged dopant in GaAs. In 5, a longer line changed it by 0.016 eV (1%) on average. In 29 random cases, two searches from different seeds, one twice as wide and neither with exchanges of atoms, gave main values within 0.05 eV in 25. For a vacancy and an interstitial in SiC they differed by 0.6 and 0.7 eV (19 and 66%). In 6 cases the energy at some charge differed by over 0.1 eV, so the other charges and the levels are less sure. On 67 bindings in 14 semiconductors, r²SCAN in VASP differed by 0.024 eV (2%) on average, and at most by 0.18 eV (43%), for Cu in InP. That leaves out five in which VASP ended in another spin state, and those in which it gave no value. In 58 tests of r²SCAN, PBEsol and RPBE on small cells, these settings gave forces within 0.5% of those at 600 eV with the default cores.", "doubts": ["A charged defect's binding here includes the electrostatic potential of a charged line, which depends on the distance to the other core, and in a real crystal on its screening.", "Some of these results are doubtful; see the notes after them."], "charge": {"at_the_core": 2, "in_the_perfect_crystal": 2}, "binding_energy_eV": {"r²SCAN": 1.09, "HSE06": 1.15, "dielectric-dependent r²SCAN hybrid": 1.13}, "agreement": "All find attraction. They span 0.06 eV, or 5% of their mean size.", "by_charge": {"+2": {"r²SCAN at the core": "3 Sb + 1 Ga at 2.79–2.87 Å, 0.0 μB", "r²SCAN in the perfect crystal": "4 Sb at 2.85 Å, 0.0 μB", "binding_eV": {"r²SCAN": 1.09, "HSE06": 1.15}}, "+1": {"r²SCAN at the core": "1 Ga + 3 Sb at 2.76–3.02 Å, 1.0 μB", "r²SCAN in the perfect crystal": "4 Sb at 2.90–2.91 Å, 1.0 μB", "binding_eV": {"r²SCAN": 0.86, "HSE06": 0.91}}, "0": {"r²SCAN at the core": "1 Ga + 3 Sb at 2.67–3.12 Å, 0.0 μB, and metastable, as freeing carriers to a band gains 0.11 eV", "r²SCAN in the perfect crystal": "4 Sb at 2.93–2.95 Å, 0.0 μB, and metastable, as freeing carriers to a band gains 0.08 eV"}, "−2": {"r²SCAN at the core": "leaves electrons in a band", "r²SCAN in the perfect crystal": "leaves electrons in a band"}}, "charge_levels": {"about": "Transitions between the charges that count, in eV above the perfect crystal's valence edge, so with no shallow, hydrogen-like ones. HSE06 has only the charges that r²SCAN makes stable, or nearly so, in or near its gap, at the core or in the crystal. The core's are given only within the window in which the clean core stays neutral, as judged by the clean array's bands and by opening a bond to trap two carriers.", "r²SCAN": {"crystal's_gap": 0.42, "in_the_perfect_crystal": {"+2/+1": 0.17}, "window": [0.09, 0.36], "at_the_core": "none found", "binding_eV_with_the_Fermi_level_at_the_window's_ends": [1.09, 0.9]}, "HSE06": {"crystal's_gap": 0.78, "in_the_perfect_crystal": {"+2/+1": 0.39, "+1/0": 0.7}, "window": [0.1, 0.69], "at_the_core": {"+2/+1": 0.62}, "binding_eV_with_the_Fermi_level_at_the_window's_ends": [1.15, 0.91]}}, "by_place": {"about": "r²SCAN's binding at each unlike place that it relaxed, with the charge 0 there and in the perfect crystal. It leaves out 2 where the defect didn't hold that charge or the other dislocation changed, which may be lower.", "columns": ["x from the core's middle (Å)", "y", "the clean site's volume (% over the crystal's)", "nearest atoms", "binding (eV)"], "rows": [[0.2, 0.5, -5.2, "1 Ga + 3 Sb at 2.67–3.12 Å", 0.83], [3.5, 0.4, -3.6, "3 Sb + 1 Ga at 2.85–3.38 Å", 0.82], [0.0, 0.5, -4.7, "1 Ga + 3 Sb at 2.67–3.11 Å", 0.8], [1.9, -3.2, 5.0, "4 Sb at 2.88–3.06 Å", 0.7], [-11.2, 11.0, 0.1, "4 Sb at 2.92–2.94 Å", 0.02, "between the dislocations"]]}, "structures_in_r²SCAN": {"about": "Of the main states. Atoms are given in Å from the guest, with z along the line, and at the core y normal to {111}. The crystal's nearest neighbours are 2.66 Å apart. A Löwdin charge depends on its basis, and suits only a comparison of the two places.", "clean_core": {"period_ang": 8.67, "in_8.67_ang_of_line": {"rings_of_3_4_5_or_7_atoms": {"5": 3}, "atoms_without_their_four_usual_neighbours": {"Ga bonded to 1 Ga and 3 Sb": 2}}, "shortest_and_longest_bonds_ang": {"Ga–Sb": [2.61, 2.76], "Ga–Ga": [2.51, 2.51]}, "least_and_greatest_bond_angle_deg": [87, 130]}, "at_the_core": {"ang_from_the_core's_middle": 0.6, "side": "the extra half-plane's (compressed)", "clean_site's_Voronoi_volume_percent_over_the_crystal's": -5.2, "clean_site's_neighbours": {"Ga": 1, "Sb": 3}, "electron's_potential_energy_at_the_clean_site_over_the_far_atoms'_eV": 0.5, "nearest_atoms": "3 Sb + 1 Ga at 2.79–2.87 Å", "ang_off_its_site": 0.06, "host_atoms_that_moved_over_0.3_bonds": 0, "Lowdin_charge_e": 0.23, "moment_added_to_the_cell_muB": 0.0, "charge_correction_eV": 0.15, "atoms": ["Sb 0.00 0.00 0.00", "Sb 2.45 -1.22 0.57", "Sb 0.02 2.66 0.96", "Ga -0.06 0.01 -2.87", "Sb -2.29 -1.16 1.28", "Ga -3.64 -0.25 -0.88", "Ga -1.27 3.50 -1.18", "Ga 3.60 -0.27 -1.66", "Sb -2.37 -1.17 -3.02", "Sb -0.01 2.59 -3.33", "Ga 2.56 3.38 0.77", "Ga 1.95 -3.86 0.09", "Sb 2.15 -1.14 -3.76", "Ga 3.45 -0.18 2.88", "Sb -3.67 2.41 -0.98", "Ga -1.94 -3.82 1.74", "Sb 3.71 2.40 -1.43", "Sb -0.61 -4.61 -0.38"]}, "in_the_perfect_crystal": {"nearest_atoms": "4 Sb at 2.85 Å", "ang_off_its_site": 0.0, "host_atoms_that_moved_over_0.3_bonds": 0, "Lowdin_charge_e": 0.24, "moment_added_to_the_cell_muB": 0.0, "charge_correction_eV": 0.16, "atoms": ["Sb 0.00 0.00 0.00", "Sb 0.00 2.85 0.00", "Sb 1.35 -0.95 2.33", "Sb 1.35 -0.95 -2.32", "Sb -2.69 -0.95 0.00", "Ga -0.04 0.03 -4.40", "Ga -0.04 0.03 4.40", "Ga -1.30 3.57 -2.24", "Ga -3.80 0.03 -2.24", "Ga -1.30 3.57 2.24", "Ga -3.80 0.03 2.24", "Ga 1.25 -3.63 -2.17", "Ga 1.25 -3.63 2.17", "Ga 3.84 0.03 2.17", "Ga 3.84 0.03 -2.17", "Ga -2.50 -3.63 0.00", "Ga 2.59 3.57 0.00"]}}, "notes_on_the_results": {"doubts": ["Our DFT code warned of gap_may_close in HSE06 and the dielectric-dependent r²SCAN hybrid."]}, "run_times": ["r²SCAN relaxation of the host alone in the dipole's cell, with a search for lower electronic states, in our DFT code (576 atoms): 65 s on one H100.", "a search of a defect's sites and shapes, with the learned potential PET-MAD, 2 runs (576 atoms): 246 to 265 s each on 16 vCPUs (AMD EPYC).", "r²SCAN relaxation of the defect in the dipole's cell, with a search for lower electronic states, in our DFT code, 22 runs (576 atoms): 63 to 118 s each on one H100.", "relaxations with a learned potential, and not DFT, 8 runs (576 atoms): 4 to 10 s each on one shared H100.", "HSE06 single point of the defect in the dipole's cell, with a search for lower electronic states, in our DFT code, 3 runs (576 atoms): 147 to 158 s each on one H100.", "HSE06 single point of the host alone in the dipole's cell, with a search for lower electronic states, in our DFT code (576 atoms): 136 s on one H100.", "r²SCAN relaxation of carriers that the clean core traps, in the dipole's cell, with a search for lower electronic states, in our DFT code, 2 runs (576 atoms): 66 to 72 s each on one H100.", "HSE06 single point of carriers that the clean core traps, in the dipole's cell, with a search for lower electronic states, in our DFT code (576 atoms): 133 s on one H100.", "dielectric-dependent r²SCAN hybrid single point of the defect in the dipole's cell, with a search for lower electronic states, in our DFT code (576 atoms): 174 s on one H100.", "dielectric-dependent r²SCAN hybrid single point of the host alone in the dipole's cell, with a search for lower electronic states, in our DFT code (576 atoms): 178 s on one H100.", "r²SCAN relaxation of the host alone in the perfect supercell, with a search for lower electronic states, in our DFT code (576 atoms): 57 s on one H100.", "r²SCAN relaxation of the defect in the perfect supercell, with a search for lower electronic states, in our DFT code, 13 runs (576 atoms): 61 to 142 s each on one H100.", "HSE06 single point of the defect in the perfect supercell, with a search for lower electronic states, in our DFT code, 3 runs (576 atoms): 138 to 165 s each on one H100.", "HSE06 single point of the host alone in the perfect supercell, with a search for lower electronic states, in our DFT code (576 atoms): 136 s on one H100.", "dielectric-dependent r²SCAN hybrid single point of the defect in the perfect supercell, with a search for lower electronic states, in our DFT code (576 atoms): 179 s on one H100.", "dielectric-dependent r²SCAN hybrid single point of the host alone in the perfect supercell, with a search for lower electronic states, in our DFT code (576 atoms): 161 s on one H100."]}